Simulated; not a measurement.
{"formula": "TiV2O7", "space_group": "Pa-3", "property": "lattice thermal conductivity", "of": {"temperature_K": 600}, "method": {"name": "the phonons' Boltzmann equation by relaxation times, with three-phonon and isotope scattering, and wave-like tunnelling between branches, on forces from r²SCAN", "program": "The DFT code and phono3py 4.13, with our own scripts for the force constants", "known_error": "In our tests near 300 K, some in PBEsol, crystals that were too anharmonic for this method or had imaginary modes came out at 0.3 to 4 times the measured value."}, "notes": ["The crystal is taken as perfectly ordered, and any mixing of its elements on one kind of site, as in a solid solution, would usually lower the conductivity, and greatly if their masses differ widely.", "An element's sites are numbered in the order in which the structure lists them.", "The remaining notes are on the crystal's structure and ground state.", "In our tests on thirteen oxides of pentavalent V, the gap in r²SCAN was from 13% narrower than the measured one to 30% wider, and more often wider."], "caution": "Some of these results are doubtful; see the notes after them.", "values": {"conductivity_W_per_m_K": null}, "structure": {"cell": {"a": 8.566}, "sites": [["Ti", "4a", 0, 0, 0], ["V", "8c", 0.3812, 0.3812, 0.3812], ["O", "4b", 0.5, 0.5, 0.5], ["O", "24d", 0.0643, 0.6933, 0.4013]], "relaxed_in": "r²SCAN", "starting_structure": "a calculated one from the Materials Project"}, "ground_state": {"method": "r²SCAN", "program": "dft", "energy_above_hull_meV_per_atom": 0, "magnetic_order": "none"}, "notes_on_the_results": {"notes": ["The conductivity isn't settled, since the fitted force constants give imaginary phonons, among them one of 25i cm⁻¹ at R (in the Brillouin zone of Pa-3), with 77% of its kinetic energy on O (56% on O2 and 22% on O1) and 23% on V, so the crystal may be unstable at 0 K in this method, though the error from the fit or the k-points can be as large in a soft mode.", "With the imaginary modes simply left out, phono3py gives 1.6 W/(m K) at 600 K, as a mean over directions. That is by relaxation times and tunnelling, and without four-phonon scattering. It may be far off, and counts as no value. In our test in DFT, five real crystals with modes of up to 110i cm⁻¹ came out at 0.3 to 1.9 times their measured conductivities.", "In its harmonic spectrum, by frozen waves, a mode at Γ or on the zone's boundary is too soft, beside the calculation's noise, to be sure of its frequency or that it's real."]}, "run_times": {"this_property": ["Drawing of randomly displaced supercells: 3 s on 4 vCPUs (AMD EPYC).", "r²SCAN single point, 40 runs: from 10 s (120 atoms, 1 k-point) to 73 s (200 atoms, 4 k-points) on 16 vCPUs (AMD EPYC), summing to 16 min.", "r²SCAN DFPT permittivity and Born charges with their ground state (40 atoms, 32 k-points, further k-points of its own for the field's response): 4 s on one H100 GPU.", "phono3py, harmonic phonons, after a fit of force constants to given forces (40 atoms, 125 q-points): 71 s on 16 vCPUs (Intel Xeon).", "phono3py, phonon Boltzmann transport by relaxation times with three-phonon scattering, after a fit of force constants to given forces (40 atoms, 125 q-points): 4.0 min on 16 vCPUs (AMD EPYC).", "Together these used 5.7 vCPU-hours and 4 s of an H100."]}}